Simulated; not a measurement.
{"formula": "YIr2GaB", "space_group": "Cmcm", "property": "optical response and colour of a metal", "method": {"name": "r²SCAN", "program": "dft", "known_error": "In our tests on 21 metals, its reflectance near 633 nm missed the measured one by 4 percentage points in the median, but by 19 to 28 in copper, TiN and AuAl₂, and in an earlier test by 38 in VN."}, "notes": ["The spectrum is that of independent particles, without local fields or spin–orbit coupling. The free electrons' damping isn't calculated, but taken as 0.1 eV. The transitions between bands are smeared by 0.1 eV, and their lifetimes, which would smooth peaks and dips, are left out.", "A reflectance is a flat surface's at normal incidence, and the colour is that of its mirror reflection in daylight. They and ε are means over polarisations. The film is free-standing and has that mean ε, and the sunlight is AM1.5G. The sphere is far smaller than the wavelength, and a value for a range is a mean over photon energy.", "The lowest plasmon is taken as the first energy at which ε₁ rises through zero with an ε₂ under 2, or under 5 if that zero is sharp. The strongest peak of energy loss can lie far higher. Over 8 eV ε₁ often grazes zero, so the plasmon can be many eV wide, and another zero could have counted. Its energy hasn't been tested against measurement."], "values": {"unscreened_plasma_energy_of_free_electrons_eV": 3.68, "least_unscreened_plasma_energy_over_polarisations_eV": 2.97, "polarisation_of_plasmon_and_onset": "along c", "lowest_plasmon_eV": 16.5, "interband_onset_eV": null, "reflectance_percent": {"450 nm": 43, "550 nm": 47, "633 nm": 49, "650 nm": 49}, "permittivity_at_633_nm": {"ε1": 1.2, "ε2": 17}, "interband_ε2": {"0.5 eV": 55, "0.75 eV": 34, "1 eV": 19, "1.25 eV": 19, "1.5 eV": 24, "2 eV": 16, "3 eV": 11, "5 eV": 7.9}, "colour_CIELAB": {"L*": 74, "a*": 1, "b*": 4, "C*": 5}, "sunlight_absorbed_by_an_opaque_piece_percent": 47, "daylight_through_a_10_nm_film_percent": 29, "width_of_hyperbolic_range_eV": 0.0, "absorption_of_a_small_sphere_in_water_um2_per_um3": {"400 to 700 nm": 17, "700 to 1350 nm": 6.8}, "mean_interband_ε2_from_800_to_2500_nm": 27}, "structure": {"cell": {"a": 3.987, "b": 11.167, "c": 7.318}, "sites": [["Y", "4c", 0, 0.4506, 0.25], ["Ir", "8f", 0, 0.1654, 0.0604], ["Ga", "4c", 0, 0.7333, 0.25], ["B", "4a", 0, 0, 0]], "relaxed_in": "r²SCAN", "starting_structure": "a calculated one from the Alexandria database"}, "ground_state": {"method": "r²SCAN", "program": "dft", "energy_above_hull_meV_per_atom": 61, "magnetic_order": "none"}, "notes_on_the_results": {"notes": ["The free electrons' plasma energy is 3.68 eV (3.8 along a, 3.0 along b and 4.1 along c). The plasmon is given for light polarised along c, where the crystal conducts best. That polarisation's ε₁ first rises through zero at 1.78 eV, but with an ε₂ of 12 that is too damped to count as a plasmon. The lowest zero that is sharp, or has little loss, is the plasmon at 16.50 eV.", "Up to 8 eV, the mean ε₂ of the transitions between bands has a local peak of 25 at 1.5 eV. For light polarised along c, the ε₂ of the transitions between bands is already over 1 at 0.3 eV, the lowest energy that is looked at, so no onset is given. A clear window, in which it stays under 1 just above the plasmon, is looked for only where the plasmon lies under 5 eV.", "At 633 nm, by axis, ε is 3.6 + 15i along a, −2.0 + 22i along b and 2.2 + 13i along c. Depending on the polarisation, it reflects 45% along a, 57% along b and 44% along c, a contrast of 13 points.", "The absorption of a small sphere of it in water has no strong, clear peak between 0.5 and 5 eV, but rises to 52 μm² per μm³ by 5 eV. The sphere's plasmon needs ε₁ near −3.5 and a small ε₂.", "From 5.25 eV to 8 eV, the highest that is looked at, ε₁ is negative for one polarisation and positive for another, and that is the widest of several such stretches. But to count as hyperbolic it has to be larger in size than ε₂ in both, and no such range is 0.05 eV wide. Within that stretch it comes nearest at 6.33 eV, where ε is 1.3 + 5.5i along a, −1.5 + 6.4i along b and 0.78 + 7.0i along c."]}, "run_times": {"this_property": ["r²SCAN single point with independent-particle optics (10 atoms, 384 k-points, 142 bands, k·p interpolation between the k-points): 4.4 min on 4 vCPUs (Intel Xeon)."]}}